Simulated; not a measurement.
{"material": "amorphous Ti₆₁Hf₃₂Al₇ oxide", "family": "amorphous high-κ oxides", "design": {"base": "Ti", "second": "Al", "second_percent": 7, "third": "Hf", "third_percent": 32, "fourth": null, "fourth_percent": 0, "nitrogen": 0}, "nominal_atomic_percent": {"Al": 2.36, "Hf": 10.79, "O": 66.27, "Ti": 20.57}, "method": "The learned potential PET-MAD-S 1.6 cooled 6 melts of about 100 atoms (starting temperature 3800 to 4500 K) at 84 to 98 K/ps, with its pressure corrected to DFT's, to 45% of their starting temperature, and then to 300 K in a few ps. r²SCAN+rVV10 then relaxed each glass's atoms and volume at 0 K. Springs kept the hot anions from pairing. So fast a quench leaves more disorder than a real glass has, and the composition may really crystallise or unmix. VASP then calculated the cells in r²SCAN+rVV10 at one k-point, without spin. A cell counts as relaxed if no force is over 0.15 eV/Å. A learned potential proposes how the ions follow a strain or a field, and directions in which it slides are pinned. That can leave one cell's modulus a fifth too high. The moduli are Voigt's averages, an upper bound. Neighbours are counted within 1.32 times the cation's usual distance to its three nearest anions, and their means are over the cations. The mean bond length averages each kind of bond's median. The formation energy is from the elements' crystals and molecules, whose runs had their own cutoff and k-meshes, with no correction. The electrons' responses are plain r²SCAN's. The spectrum is of independent electrons on a finer mesh, with the empty bands raised by HSE06's shift. Tauc's line is fitted where α is 30,000 to 200,000 per cm, and no gap is given where it ends well below the cells' lowest transitions. The index is at 633 nm, from ε∞ in a finite field, with that spectrum's dispersion.", "check_against_measurements": {"summary": "Against measurements on dense films and bulk glasses of oxides and oxynitrides, this method's mean error, and its root-mean-square error in a change, were: density 1% low and 5% (45 cases); Young's modulus 18% low and 21% (29 cases); index 1% high and 3% (34 cases); dielectric constant κ 3% low and 37% (76 cases); Tauc gap 13% low and 23% (31 cases, and 1 with no value). Over amorphous materials of all sorts, they were 1% high and 2% for 50 bond lengths, and 1% high and 13% for 53 coordination numbers. No formation energy or thermal conductivity was compared.", "properties": {"density": {"bar": "met", "least_change_taken_as_resolved": "12%"}, "Young's modulus": {"bar": "missed, with an error in a change of 21% (23% among films), against a bar of 11% and 64% for predicting no change", "least_change_taken_as_resolved": "26%"}, "refractive index": {"bar": "missed, with an error in a change of 4.1% among films, against a bar of 3.5% and 19% for predicting no change", "least_change_taken_as_resolved": "7%"}, "dielectric constant κ": {"bar": "missed, with an error in a change of 37% (45% among films), against a bar of 15% and 90% for predicting no change", "least_change_taken_as_resolved": "57%"}, "Tauc gap": {"bar": "missed, with an error in a change of 23%, against a bar of 9% and 39% for predicting no change", "least_change_taken_as_resolved": "26%"}, "mean bond length": {"bar": "missed, with an error in a change of 2.7% among films, against a bar of 2% and 22% for predicting no change", "least_change_taken_as_resolved": "4%"}, "mean coordination number": {"bar": "missed, with an error in a change of 13% (15% among films), against a bar of 10% and 69% for predicting no change", "least_change_taken_as_resolved": "17%"}}}, "density_g_per_cm3": {"mean": 5.861, "standard_error": 0.063, "cells": 6}, "youngs_modulus_gpa": {"mean": 131.939, "standard_error": 6.504, "cells": 6}, "refractive_index": {"mean": 2.27, "standard_error": 0.016, "cells": 4}, "static_dielectric_constant": {"mean": 24.591, "standard_error": 0.791, "cells": 4}, "tauc_gap_ev": {"mean": 4.135, "standard_error": 0.064, "cells": 4}, "mean_coordination": {"mean": 5.882, "standard_error": 0.062, "cells": 6}, "mean_bond_length_angstrom": {"mean": 1.996, "standard_error": 0.004, "cells": 6}, "formation_energy_ev_per_atom": {"mean": -3.431, "standard_error": 0.006, "cells": 6}, "reuss_lower_bound_on_youngs_modulus_gpa": 106.615, "neighbours": {"Al": {"O": {"number": 4.714, "median_distance_angstrom": 1.819}}, "Hf": {"O": {"number": 6.615, "median_distance_angstrom": 2.113}}, "O": {"Al": {"number": 0.165, "median_distance_angstrom": 1.819}, "Hf": {"number": 1.078, "median_distance_angstrom": 2.113}, "Ti": {"number": 1.749, "median_distance_angstrom": 1.941}}, "Ti": {"O": {"number": 5.629, "median_distance_angstrom": 1.941}}}, "spectrum": {"note": "Near and below the gap it includes the defect states that so fast a quench leaves.", "photon_energy_ev": [3.1, 3.6, 4.1, 4.6, 5.1, 5.6, 6.1, 6.6, 7.1], "epsilon_2": [0.0, 0.0, 0.039, 0.703, 2.822, 4.727, 5.296, 5.109, 5.088]}, "notes_on_the_results": {"remarks": ["HSE06's highest filled and lowest empty levels at Γ, which may be a defect's, lie 3.86, 4.38, 4.27, 4.02 eV apart in the cells. It puts the six levels on each side of the gap 1.21 eV further apart, on average, than r²SCAN does.", "Tauc's line is fitted to the cells' mean r²SCAN spectrum of independent electrons, raised by that much, where α is 30,000 to 200,000 cm⁻¹. α first reaches 10,000 cm⁻¹ at 4.25 eV and 100,000 cm⁻¹ at 4.80 eV.", "The cells' own indices are 2.290, 2.231, 2.301, 2.256, and those cells' mean density is 5.809 g/cm³."]}, "run_times": ["melt and quench on the learned potential PET-MAD-S 1.6 (with VASP's single points, to correct its pressure), 6 runs (98 to 101 atoms): 4,469 to 8,261 s each on 4 vCPUs (AMD EPYC, Intel Xeon).", "r²SCAN+rVV10 relaxation in VASP, 6 runs (98 to 101 atoms): 363 to 2,299 s each on 16 vCPUs (AMD EPYC, Intel Xeon).", "r²SCAN response to a field in VASP, 4 runs (98 to 101 atoms): 1,411 to 3,156 s each on 16 vCPUs (AMD EPYC, Intel Xeon).", "r²SCAN+rVV10 force constants in VASP, 4 runs (98 to 101 atoms): 715 to 902 s each on 16 vCPUs (AMD EPYC).", "r²SCAN+rVV10 elastic constants in VASP, 6 runs (98 to 101 atoms): 1,383 to 4,381 s each on 16 vCPUs (AMD EPYC, Intel Xeon).", "HSE06 levels in VASP, 4 runs (98 to 101 atoms): 243 to 471 s each on 16 vCPUs (AMD EPYC, Intel Xeon).", "r²SCAN optical spectrum in VASP, 4 runs (98 to 101 atoms): 750 to 1,093 s each on 16 vCPUs (AMD EPYC)."]}